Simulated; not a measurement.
{"formula": "CuAu", "space_group": "C2/m", "property": "electric field gradients and quadrupole couplings", "method": {"name": "r²SCAN", "program": "dft", "known_error": "These runs use's own PAW data, which differ from the ground state's."}, "notes": ["The gradients are for atoms at rest. Vzz is the tensor's principal value of largest size. A coupling is the size of eQVzz/h, for the isotope's tabulated quadrupole moment Q (Stone, IAEA, INDC(NDS)-0833, 2021).", "Spin–orbit coupling is left out, which can move the gradients at and beside Au. In our tests it moved some heavy elements' by next to nothing, and Bi's in Bi₂Se₃ by over half."], "caution": "Some of these results are doubtful; see the notes after them.", "values": {"sites": {"Cu": {"Vzz_1e21_V_per_m2": 0.79, "asymmetry": 0.57, "isotope": "63Cu", "quadrupole_coupling_size_MHz": 4.2, "highest_NQR_line_MHz": 2.21}, "Au": {"Vzz_1e21_V_per_m2": 6.15, "asymmetry": 0.54, "Vzz_axis": "at 63° to its shortest bond (to Cu)", "isotope": "197Au", "quadrupole_coupling_size_MHz": 81.4, "highest_NQR_line_MHz": 42.6}}}, "structure": {"cell": {"a": 9.441, "b": 2.792, "c": 4.582, "beta": 105.77}, "sites": [["Cu", "4i", 0.1402, 0, 0.3518], ["Au", "4i", 0.3881, 0, 0.1682]], "relaxed_in": "r²SCAN", "starting_structure": "a calculated one from the Alexandria database"}, "ground_state": {"method": "r²SCAN", "program": "dft", "energy_above_hull_meV_per_atom": 16, "magnetic_order": "none"}, "notes_on_the_results": {"notes": ["By Löwdin's projections in the DFT code, Au's d orbitals hold 9.76 electrons, and dxy + dx²−y² − (dxz + dyz)/2 − dz² is −0.02, with z along the axis of Vzz. These counts move charge from anions to cations, so they compare only between sites with like neighbours, and to about 0.03 electron. A positive imbalance makes Vzz more positive, but uneven p orbitals, which aren't counted, often outweigh it.", "The gradient at Au is less sure than the known error says. Those of linear gold(I) were 11 to 38% too small, and those of square-planar gold(III) up to 1.9 mm/s off, most of all where the measured one is near zero.", "At Cu, a coarser mesh of k-points may change the gradient by up to a quarter, or by 0.04 × 10²¹ V/m² where it is small.", "The remaining notes are on the crystal's structure and ground state.", "The crystal lies 16 meV per atom above another structure of this formula, a measured one (COD 9004223) in space group P4/mmm."]}, "run_times": {"this_property": ["r²SCAN single point with electric field gradients (4 atoms, 19,200 k-points): 63 s on 16 vCPUs (Intel Xeon).", "r²SCAN single point with electric field gradients on a coarser k-mesh as a check (4 atoms, 7,290 k-points): 2.6 min on 4 vCPUs (Intel Xeon).", "r²SCAN single point (4 atoms, 3,888 k-points): 29 s on 16 vCPUs (Intel Xeon).", "Together these used 35 vCPU-minutes."]}}